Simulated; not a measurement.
{"formula": "MgAu2", "space_group": "Cmcm", "property": "plasma frequency and Fermi velocity", "method": {"name": "r²SCAN", "program": "The DFT code and BoltzTraP2 26.3.1", "known_error": "In our tests on 28 metals, its plasma frequencies missed the measured ones by 13% in the median and were mostly too high, most of all in the magnets Fe and FeSn, at 1.7 and 2.6 times the measured."}, "notes": ["BoltzTraP2 interpolated the bands from 323 irreducible k-points. The sums over the Fermi surface are at 300 K, without spin–orbit coupling. The plasma frequency is Drude's, unscreened. All electrons are taken to have one mean free path λ, which isn't calculated. Correlations that make electrons heavier are left out."], "structure": {"cell": {"a": 8.827, "b": 4.919, "c": 4.834}, "sites": [["Mg", "4c", 0, 0.212, 0.25], ["Au", "8g", 0.1615, 0.7065, 0.25]], "relaxed_in": "r²SCAN", "starting_structure": "a calculated one from the Alexandria database"}, "values": {"plasma_frequency_eV": 7.7, "rms_fermi_velocity_1e5_m_per_s": 11.9, "resistivity_times_mean_free_path_1e-16_ohm_m2": 10.1, "lowest_plasma_frequency_eV": 7.55, "highest_plasma_frequency_eV": 7.97, "resistivity_times_mean_free_path_along_best_axis_1e-16_ohm_m2": 9.52, "resistivity_times_mean_free_path_along_worst_axis_1e-16_ohm_m2": 10.5}, "ground_state": {"method": "r²SCAN", "program": "dft", "energy_above_hull_meV_per_atom": 5, "magnetic_order": "none"}, "notes_on_the_results": {"notes": ["The plasma frequency is 7.97 eV along c, 7.57 along b and 7.55 along a, with a root mean square of 7.70. On their own k-mesh, these sums have 0.28 states per eV and atom at the Fermi level.", "The resistivity times λ is 9.52 × 10⁻¹⁶ Ω m² along c, 10.4 along b and 10.5 along a, with a harmonic mean of 10.1."]}, "run_times": {"this_property": ["r²SCAN single point with band energies (6 atoms, 448 k-points, bands at 138 k-points): 23 s on 4 vCPUs (Intel Xeon).", "r²SCAN single point with band energies, 2 runs (6 atoms, 448 k-points): 6 s (bands at 323 k-points) and 13 s (bands at 320 k-points) on 16 vCPUs (Intel Xeon).", "BoltzTraP2, band interpolation and Boltzmann transport, 2 runs (6 atoms, 4 bands): 8 s (138 irreducible k-points) and 8 s (323 irreducible k-points) on 4 vCPUs (AMD EPYC).", "Together these used 7.7 vCPU-minutes."]}}